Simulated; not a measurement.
{"formula": "Ca3SiO4Br2", "space_group": "P-1", "property": "dielectric response", "method": {"name": "r²SCAN perturbation theory, at 0 K", "program": "dft", "known_error": "In our tests against measurements, in r²SCAN, electronic permittivities of main-group and closed-shell compounds were typically 4% too high (65 crystals), and static ones under 20 were 4% off (85, mostly measured at room temperature)."}, "notes": ["The indices and the reflectance, at normal incidence, hold well below the gap and above the vibrations, and the polarisability is by Clausius and Mossotti's relation. A single permittivity is a mean over directions, and the single index and the reflectance follow from the mean electronic permittivity. The principal indices are listed lowest first, and the birefringence is their spread.", "Tensors have x along a and y in the plane of a and b, and a Born tensor is that of the atom at its site's listed position, with a row for each direction of the field. An element's sites are numbered in the structure's order.", "The listed frequencies are harmonic, at Γ and transverse, with each degenerate set given once. Stability away from Γ wasn't calculated.", "The remaining notes are on the crystal's structure and ground state.", "The gap in r²SCAN is typically 20 to 30% too narrow, by our tests."], "structure": {"cell": {"a": 5.962, "b": 7.598, "c": 8.407, "alpha": 103.02, "beta": 104.9, "gamma": 90.15}, "sites": [["Ca", "2i", 0.1231, 0.26, 0.0298], ["Ca", "2i", 0.3172, 0.9232, 0.7003], ["Ca", "2i", 0.321, 0.4252, 0.6988], ["Si", "2i", 0.3782, 0.746, 0.9876], ["O", "2i", 0.2145, 0.9142, 0.9665], ["O", "2i", 0.2169, 0.566, 0.9684], ["O", "2i", 0.3991, 0.2108, 0.8447], ["O", "2i", 0.4902, 0.7053, 0.8231], ["Br", "2i", 0.2055, 0.6011, 0.3963], ["Br", "2i", 0.2116, 0.0971, 0.3994]], "relaxed_in": "r²SCAN", "starting_structure": "a calculated one from the Materials Cloud three-dimensional crystals database, as copied in the data set Massive Atomic Diversity"}, "values": {"static_permittivity": 12.4, "electronic_permittivity": 3.14, "ionic_permittivity": 9.24, "refractive_index": 1.77, "principal_refractive_indices": [1.757, 1.773, 1.784], "birefringence": 0.026, "reflectance_below_the_gap": 0.077, "electronic_polarisability_Å3_per_formula_unit": 17.8, "static_permittivity_tensor": [[9.38, -0.03, -0.85], [-0.03, 18.3, -0.01], [-0.85, -0.01, 9.44]], "electronic_permittivity_tensor": [[3.18, 0, 0.02], [0, 3.14, 0], [0.02, 0, 3.09]], "born_charges_e": [{"site": "Ca1", "mean": 2.52, "tensor": [[2.89, 0.01, 0.01], [0.01, 2.48, 0], [-0.04, 0, 2.2]]}, {"site": "Ca2", "mean": 2.41, "tensor": [[2.26, 0.02, 0.02], [-0.01, 2.5, -0.06], [0.01, -0.02, 2.48]]}, {"site": "Ca3", "mean": 2.4, "tensor": [[2.27, -0.02, 0.02], [0.01, 2.47, 0.05], [0.02, 0.01, 2.46]]}, {"site": "Si", "mean": 2.86, "tensor": [[2.85, 0.01, 0.13], [0, 2.85, 0], [0.22, -0.01, 2.88]]}, {"site": "O1", "mean": -1.89, "tensor": [[-1.9, 0.21, 0.03], [0.24, -2.1, 0.11], [0.03, 0.06, -1.66]]}, {"site": "O2", "mean": -1.89, "tensor": [[-1.9, -0.23, 0.03], [-0.26, -2.12, -0.09], [0.03, -0.04, -1.66]]}, {"site": "O3", "mean": -2.04, "tensor": [[-1.74, 0, -0.35], [0, -2.02, -0.01], [-0.48, -0.01, -2.37]]}, {"site": "O4", "mean": -2.02, "tensor": [[-2.0, 0.01, 0.15], [0.01, -1.91, 0], [0.22, 0.01, -2.15]]}, {"site": "Br1", "mean": -1.18, "tensor": [[-1.37, 0, 0], [-0.01, -1.06, -0.05], [0, -0.03, -1.1]]}, {"site": "Br2", "mean": -1.18, "tensor": [[-1.36, 0, -0.03], [0.01, -1.08, 0.04], [-0.02, 0.03, -1.09]]}], "infrared_active_frequencies_cm-1": [50, 72, 91, 99, 99, 107, 112, 133, 153, 161, 181, 213, 226, 244, 270, 294, 327, 345, 442, 494, 504, 522, 535, 818, 865, 919, 936], "permittivity_that_each_adds": [3.74, 0.08, 0.1, 0.19, 0.17, 0.18, 0.93, 0.05, 1.14, 0.05, 0.22, 0.37, 0.44, 0.01, 0.51, 0.03, 0.14, 0.37, 0.0, 0.0, 0.04, 0.18, 0.04, 0.01, 0.09, 0.08, 0.08], "other_optical_frequencies_cm-1": [52, 72, 82, 87, 97, 106, 113, 126, 129, 141, 147, 150, 167, 173, 210, 216, 244, 266, 294, 338, 341, 424, 459, 504, 551, 578, 823, 852, 926, 960], "highest_polar_longitudinal_frequency_cm-1": 977}, "ground_state": {"method": "r²SCAN", "program": "dft", "energy_above_hull_meV_per_atom": 17, "magnetic_order": "none"}, "notes_on_the_results": {"notes": ["Of the 9.24 that the ions add to the mean permittivity, 3.74 comes from the vibration at 50 cm⁻¹ (kinetic energy 69% Ca and 30% Br), 1.14 from that at 153 cm⁻¹ (74% Ca and 11% O) and 0.93 from that at 112 cm⁻¹ (49% Br and 47% Ca). The polar vibrations' mean frequency, weighted by what each adds and taken over inverse squares, is 73 cm⁻¹.", "The lowest optical vibration's kinetic energy is 69% Ca and 30% Br, and the highest one's 53% O and 46% Si.", "The structure's symmetry forbids piezoelectricity.", "The remaining notes are on the crystal's structure and ground state.", "The crystal lies 17 meV per atom above another structure of this formula, one built by analogy with a form of Ca₃SiO₄Cl₂, in space group P2_1/c."]}, "run_times": {"this_property": ["r²SCAN DFPT Γ-point phonons, permittivity and Born charges with their ground state (20 atoms, 36 k-points, further k-points of its own for the field's response): 63 s on 16 vCPUs (AMD EPYC)."]}}